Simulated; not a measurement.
{"series": "Responses to fields and strains: ZnO with 4 X on cation sites, in a cell of 48 formula units, stress-free", "what_changes": "the element X", "about": "These values are gathered from the members' own records, and the series may have further members that aren't given here. A pair of members is compared in the methods that have both. The methods disagree on it if two put it in opposite orders, each by more than any stated margin, and it's otherwise too close to tell if one is within that margin. Signs are counted likewise. A percentage is null where the mean size is within the margin. Agreement between methods doesn't show that they're right.", "quantities": [{"quantity": "the wurtzite phase's static permittivity along c", "methods_and_checks": ["DFT, for one domain at 0 K, from structures that the learned potential PET-MAD proposed. Each functional has its own relaxations. Against measurements, the static permittivity of stress-free cells in r²SCAN+rVV10 had errors of +12 to +18% (2 values) in ZnO and its alloys."], "members": [{"member": "Mg", "r²SCAN+rVV10": 9.14, "r²SCAN": 9.27, "PBEsol": 10.28, "LDA": 9.6, "HSE06": 8.78}, {"member": "Be", "r²SCAN+rVV10": 9.44, "r²SCAN": 9.59, "PBEsol": 10.52, "LDA": 9.81, "HSE06": 9.15}, {"member": "Ca", "r²SCAN+rVV10": 9.66, "r²SCAN": 9.78, "PBEsol": 10.71, "LDA": 10.05, "HSE06": 9.26}, {"member": "Sr", "r²SCAN+rVV10": 9.79, "r²SCAN": 9.94, "PBEsol": 10.92, "LDA": 10.24, "HSE06": 9.43}, {"member": "Cd", "note": "Its own record lists a doubt. In PBEsol the wurtzite phase's gap is under 0.6 eV, where a functional's error in the gap can weigh heavily on the responses.", "r²SCAN+rVV10": 9.86, "r²SCAN": 9.99, "PBEsol": 11.4, "LDA": 10.62, "HSE06": 9.27}, {"member": "Mn", "note": "No value in r²SCAN+rVV10. Its gap is under 0.3 eV, so no response was calculated.", "HSE06": 9.12}, {"member": "Co", "note": "No value in r²SCAN+rVV10. Its gap is under 0.3 eV, so no response was calculated.", "HSE06": 8.99}], "agreement": {"margin": 0.05, "all methods": {"on_each_member's_sign": {"agree": 5, "disagree": 0}, "on_each_pair's_order": {"agree": 8, "disagree": 1, "too_close_to_tell": 1}}, "r²SCAN+rVV10 against HSE06": {"on_each_member's_sign": {"agree": 5, "disagree": 0}, "on_each_pair's_order": {"agree": 8, "disagree": 1, "too_close_to_tell": 1}, "mean_difference": 0.4, "mean_absolute_difference_as_percent_of_the_mean_size": 4.4, "mean_absolute_difference_in_changes_between_members_as_percent_of_their_mean_size": 45.1}, "r²SCAN against HSE06": {"on_each_member's_sign": {"agree": 5, "disagree": 0}, "on_each_pair's_order": {"agree": 8, "disagree": 0, "too_close_to_tell": 2}, "mean_difference": 0.536, "mean_absolute_difference_as_percent_of_the_mean_size": 5.8, "mean_absolute_difference_in_changes_between_members_as_percent_of_their_mean_size": 41.5}, "PBEsol against HSE06": {"on_each_member's_sign": {"agree": 5, "disagree": 0}, "on_each_pair's_order": {"agree": 8, "disagree": 1, "too_close_to_tell": 1}, "mean_difference": 1.59, "mean_absolute_difference_as_percent_of_the_mean_size": 17.3, "mean_absolute_difference_in_changes_between_members_as_percent_of_their_mean_size": 110.6}, "LDA against HSE06": {"on_each_member's_sign": {"agree": 5, "disagree": 0}, "on_each_pair's_order": {"agree": 8, "disagree": 1, "too_close_to_tell": 1}, "mean_difference": 0.886, "mean_absolute_difference_as_percent_of_the_mean_size": 9.7, "mean_absolute_difference_in_changes_between_members_as_percent_of_their_mean_size": 99.3}}}, {"quantity": "the wurtzite phase's e33, in C/m²", "methods_and_checks": ["DFT, for one domain at 0 K, from structures that the learned potential PET-MAD proposed. Each functional has its own relaxations. Against measurements, the constants e of stress-free cells in r²SCAN+rVV10 had errors of +9 to +43% (3 values) in ZnO and its alloys."], "members": [{"member": "Mg", "r²SCAN+rVV10": 1.35, "r²SCAN": 1.29, "PBEsol": 1.27, "LDA": 1.34, "HSE06": 1.2}, {"member": "Be", "r²SCAN+rVV10": 1.29, "r²SCAN": 1.22, "PBEsol": 1.2, "LDA": 1.27, "HSE06": 1.12}, {"member": "Ca", "r²SCAN+rVV10": 1.5, "r²SCAN": 1.43, "PBEsol": 1.39, "LDA": 1.47, "HSE06": 1.31}, {"member": "Sr", "r²SCAN+rVV10": 1.37, "r²SCAN": 1.31, "PBEsol": 1.29, "LDA": 1.36, "HSE06": 1.22}, {"member": "Cd", "note": "Its own record lists a doubt. In PBEsol the wurtzite phase's gap is under 0.6 eV, where a functional's error in the gap can weigh heavily on the responses.", "r²SCAN+rVV10": 1.37, "r²SCAN": 1.3, "PBEsol": 1.28, "LDA": 1.35, "HSE06": 1.19}, {"member": "Mn", "note": "No value in r²SCAN+rVV10. Its gap is under 0.3 eV, so no response was calculated.", "HSE06": 1.17}, {"member": "Co", "note": "No value in r²SCAN+rVV10. Its gap is under 0.3 eV, so no response was calculated.", "HSE06": 1.14}], "agreement": {"margin": 0.015, "all methods": {"on_each_member's_sign": {"agree": 5, "disagree": 0}, "on_each_pair's_order": {"agree": 8, "disagree": 0, "too_close_to_tell": 2}}, "r²SCAN+rVV10 against HSE06": {"on_each_member's_sign": {"agree": 5, "disagree": 0}, "on_each_pair's_order": {"agree": 8, "disagree": 0, "too_close_to_tell": 2}, "mean_difference": 0.168, "mean_absolute_difference_as_percent_of_the_mean_size": 13.9, "mean_absolute_difference_in_changes_between_members_as_percent_of_their_mean_size": 26.8}, "r²SCAN against HSE06": {"on_each_member's_sign": {"agree": 5, "disagree": 0}, "on_each_pair's_order": {"agree": 8, "disagree": 0, "too_close_to_tell": 2}, "mean_difference": 0.102, "mean_absolute_difference_as_percent_of_the_mean_size": 8.4, "mean_absolute_difference_in_changes_between_members_as_percent_of_their_mean_size": 19.5}, "PBEsol against HSE06": {"on_each_member's_sign": {"agree": 5, "disagree": 0}, "on_each_pair's_order": {"agree": 8, "disagree": 0, "too_close_to_tell": 2}, "mean_difference": 0.078, "mean_absolute_difference_as_percent_of_the_mean_size": 6.5, "mean_absolute_difference_in_changes_between_members_as_percent_of_their_mean_size": 12.2}, "LDA against HSE06": {"on_each_member's_sign": {"agree": 5, "disagree": 0}, "on_each_pair's_order": {"agree": 8, "disagree": 0, "too_close_to_tell": 2}, "mean_difference": 0.15, "mean_absolute_difference_as_percent_of_the_mean_size": 12.4, "mean_absolute_difference_in_changes_between_members_as_percent_of_their_mean_size": 14.6}}}, {"quantity": "the wurtzite phase's d33 with its plane clamped, in pm/V", "methods_and_checks": ["DFT, for one domain at 0 K, from structures that the learned potential PET-MAD proposed. Each functional has its own relaxations. Against measurements, the constants d of stress-free cells in r²SCAN+rVV10 had errors of +71 to +122% (2 values) in ZnO and its alloys."], "members": [{"member": "Mg", "r²SCAN+rVV10": 6.22, "r²SCAN": 5.97, "PBEsol": 6.04, "LDA": 5.79, "HSE06": 5.58}, {"member": "Be", "r²SCAN+rVV10": 5.48, "r²SCAN": 5.24, "PBEsol": 5.29, "LDA": 5.1, "HSE06": 4.88}, {"member": "Ca", "r²SCAN+rVV10": 8.12, "r²SCAN": 7.74, "PBEsol": 7.54, "LDA": 7.35, "HSE06": 7.02}, {"member": "Sr", "r²SCAN+rVV10": 7.13, "r²SCAN": 6.85, "PBEsol": 6.91, "LDA": 6.64, "HSE06": 6.42}, {"member": "Cd", "note": "Its own record lists a doubt. In PBEsol the wurtzite phase's gap is under 0.6 eV, where a functional's error in the gap can weigh heavily on the responses.", "r²SCAN+rVV10": 6.55, "r²SCAN": 6.28, "PBEsol": 6.27, "LDA": 6.02, "HSE06": 5.75}, {"member": "Mn", "note": "No value in r²SCAN+rVV10. Its gap is under 0.3 eV, so no response was calculated.", "HSE06": 5.51}, {"member": "Co", "note": "No value in r²SCAN+rVV10. Its gap is under 0.3 eV, so no response was calculated.", "HSE06": 5.24}], "agreement": {"margin": 0.05, "all methods": {"on_each_member's_sign": {"agree": 5, "disagree": 0}, "on_each_pair's_order": {"agree": 10, "disagree": 0}}, "r²SCAN+rVV10 against HSE06": {"on_each_member's_sign": {"agree": 5, "disagree": 0}, "on_each_pair's_order": {"agree": 10, "disagree": 0}, "mean_difference": 0.77, "mean_absolute_difference_as_percent_of_the_mean_size": 13.0, "mean_absolute_difference_in_changes_between_members_as_percent_of_their_mean_size": 22.7}, "r²SCAN against HSE06": {"on_each_member's_sign": {"agree": 5, "disagree": 0}, "on_each_pair's_order": {"agree": 10, "disagree": 0}, "mean_difference": 0.486, "mean_absolute_difference_as_percent_of_the_mean_size": 8.2, "mean_absolute_difference_in_changes_between_members_as_percent_of_their_mean_size": 16.8}, "PBEsol against HSE06": {"on_each_member's_sign": {"agree": 5, "disagree": 0}, "on_each_pair's_order": {"agree": 10, "disagree": 0}, "mean_difference": 0.48, "mean_absolute_difference_as_percent_of_the_mean_size": 8.1, "mean_absolute_difference_in_changes_between_members_as_percent_of_their_mean_size": 5.5}, "LDA against HSE06": {"on_each_member's_sign": {"agree": 5, "disagree": 0}, "on_each_pair's_order": {"agree": 10, "disagree": 0}, "mean_difference": 0.25, "mean_absolute_difference_as_percent_of_the_mean_size": 4.2, "mean_absolute_difference_in_changes_between_members_as_percent_of_their_mean_size": 5.7}}}, {"quantity": "the wurtzite phase's thickness coupling kt², in %", "methods_and_checks": ["DFT, for one domain at 0 K, from structures that the learned potential PET-MAD proposed. Each functional has its own relaxations. This quantity wasn't checked against measurements in ZnO."], "members": [{"member": "Mg", "r²SCAN+rVV10": 9.4, "r²SCAN": 8.6, "PBEsol": 7.8, "LDA": 8.4, "HSE06": 7.9}, {"member": "Be", "r²SCAN+rVV10": 7.8, "r²SCAN": 7.0, "PBEsol": 6.4, "LDA": 6.9, "HSE06": 6.3}, {"member": "Ca", "r²SCAN+rVV10": 12.5, "r²SCAN": 11.4, "PBEsol": 9.9, "LDA": 10.8, "HSE06": 10.1}, {"member": "Sr", "r²SCAN+rVV10": 10.1, "r²SCAN": 9.2, "PBEsol": 8.4, "LDA": 9.0, "HSE06": 8.6}, {"member": "Cd", "note": "Its own record lists a doubt. In PBEsol the wurtzite phase's gap is under 0.6 eV, where a functional's error in the gap can weigh heavily on the responses.", "r²SCAN+rVV10": 9.3, "r²SCAN": 8.5, "PBEsol": 7.4, "LDA": 8.0, "HSE06": 7.7}, {"member": "Mn", "note": "No value in r²SCAN+rVV10. Its gap is under 0.3 eV, so no response was calculated.", "HSE06": 7.4}, {"member": "Co", "note": "No value in r²SCAN+rVV10. Its gap is under 0.3 eV, so no response was calculated.", "HSE06": 7.0}], "agreement": {"margin": 0.15, "all methods": {"on_each_member's_sign": {"agree": 5, "disagree": 0}, "on_each_pair's_order": {"agree": 9, "disagree": 0, "too_close_to_tell": 1}}, "r²SCAN+rVV10 against HSE06": {"on_each_member's_sign": {"agree": 5, "disagree": 0}, "on_each_pair's_order": {"agree": 9, "disagree": 0, "too_close_to_tell": 1}, "mean_difference": 1.7, "mean_absolute_difference_as_percent_of_the_mean_size": 20.9, "mean_absolute_difference_in_changes_between_members_as_percent_of_their_mean_size": 22.4}, "r²SCAN against HSE06": {"on_each_member's_sign": {"agree": 5, "disagree": 0}, "on_each_pair's_order": {"agree": 9, "disagree": 0, "too_close_to_tell": 1}, "mean_difference": 0.82, "mean_absolute_difference_as_percent_of_the_mean_size": 10.1, "mean_absolute_difference_in_changes_between_members_as_percent_of_their_mean_size": 17.6}, "PBEsol against HSE06": {"on_each_member's_sign": {"agree": 5, "disagree": 0}, "on_each_pair's_order": {"agree": 10, "disagree": 0}, "mean_difference": -0.14, "mean_absolute_difference_as_percent_of_the_mean_size": 2.2, "mean_absolute_difference_in_changes_between_members_as_percent_of_their_mean_size": 10.6}, "LDA against HSE06": {"on_each_member's_sign": {"agree": 5, "disagree": 0}, "on_each_pair's_order": {"agree": 10, "disagree": 0}, "mean_difference": 0.5, "mean_absolute_difference_as_percent_of_the_mean_size": 6.2, "mean_absolute_difference_in_changes_between_members_as_percent_of_their_mean_size": 11.8}}}, {"quantity": "the wurtzite phase's C33, in GPa", "methods_and_checks": ["DFT, for one domain at 0 K, from structures that the learned potential PET-MAD proposed. Each functional has its own relaxations. Against measurements, the stiffness of stress-free cells in r²SCAN+rVV10 had errors of −19 to +14% (5 values) in ZnO and its alloys."], "members": [{"member": "Mg", "r²SCAN+rVV10": 217.0, "r²SCAN": 216.0, "PBEsol": 210.0, "LDA": 231.0, "HSE06": 214.0}, {"member": "Be", "r²SCAN+rVV10": 234.0, "r²SCAN": 232.0, "PBEsol": 227.0, "LDA": 250.0, "HSE06": 230.0}, {"member": "Ca", "r²SCAN+rVV10": 185.0, "r²SCAN": 185.0, "PBEsol": 184.0, "LDA": 200.0, "HSE06": 187.0}, {"member": "Sr", "r²SCAN+rVV10": 192.0, "r²SCAN": 191.0, "PBEsol": 187.0, "LDA": 205.0, "HSE06": 190.0}, {"member": "Cd", "note": "Its own record lists a doubt. In PBEsol the wurtzite phase's gap is under 0.6 eV, where a functional's error in the gap can weigh heavily on the responses.", "r²SCAN+rVV10": 209.0, "r²SCAN": 208.0, "PBEsol": 204.0, "LDA": 225.0, "HSE06": 207.0}, {"member": "Mn", "note": "No value in r²SCAN+rVV10. Its gap is under 0.3 eV, so no response was calculated.", "HSE06": 212.0}, {"member": "Co", "note": "No value in r²SCAN+rVV10. Its gap is under 0.3 eV, so no response was calculated.", "HSE06": 217.0}], "agreement": {"margin": 1.5, "all methods": {"on_each_member's_sign": {"agree": 5, "disagree": 0}, "on_each_pair's_order": {"agree": 10, "disagree": 0}}, "r²SCAN+rVV10 against HSE06": {"on_each_member's_sign": {"agree": 5, "disagree": 0}, "on_each_pair's_order": {"agree": 10, "disagree": 0}, "mean_difference": 1.8, "mean_absolute_difference_as_percent_of_the_mean_size": 1.3, "mean_absolute_difference_in_changes_between_members_as_percent_of_their_mean_size": 11.8}, "r²SCAN against HSE06": {"on_each_member's_sign": {"agree": 5, "disagree": 0}, "on_each_pair's_order": {"agree": 10, "disagree": 0}, "mean_difference": 0.8, "mean_absolute_difference_as_percent_of_the_mean_size": 0.8, "mean_absolute_difference_in_changes_between_members_as_percent_of_their_mean_size": 8.2}, "PBEsol against HSE06": {"on_each_member's_sign": {"agree": 5, "disagree": 0}, "on_each_pair's_order": {"agree": 10, "disagree": 0}, "mean_difference": -3.2, "mean_absolute_difference_as_percent_of_the_mean_size": 1.6, "mean_absolute_difference_in_changes_between_members_as_percent_of_their_mean_size": 1.8}, "LDA against HSE06": {"on_each_member's_sign": {"agree": 5, "disagree": 0}, "on_each_pair's_order": {"agree": 10, "disagree": 0}, "mean_difference": 16.6, "mean_absolute_difference_as_percent_of_the_mean_size": 8.1, "mean_absolute_difference_in_changes_between_members_as_percent_of_their_mean_size": 15.5}}}]}